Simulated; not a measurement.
{"formula": "RuBr3", "space_group": "P6_3/mcm", "property": "plasma frequency and Fermi velocity", "method": {"name": "r²SCAN+rVV10", "program": "The DFT code and BoltzTraP2 26.3.1", "known_error": "In our tests on 28 metals, its plasma frequencies missed the measured ones by 13% in the median and were mostly too high, most of all in the magnets Fe and FeSn, at 1.7 and 2.6 times the measured."}, "notes": ["BoltzTraP2 interpolated the bands from 216 irreducible k-points. The sums over the Fermi surface are at 300 K, without spin–orbit coupling. The plasma frequency is Drude's, unscreened. All electrons are taken to have one mean free path λ, which isn't calculated. Correlations that make electrons heavier are left out.", "These are the figures of the magnetic order that is given, and can change much with that order.", "The remaining notes are on the crystal's structure and ground state.", "A measured crystal that otherwise matches it is reported with a distortion to a lower symmetry, which the calculated one lacks.", "Without a U, r²SCAN+rVV10 can turn an insulating oxide or halide with moments into a metal.", "r²SCAN+rVV10 can give a metal moments that are too large, or that the real one lacks, and can choose the wrong order."], "caution": "Some of these results are doubtful; see the notes after them.", "values": {"plasma_frequency_eV": 1.95, "rms_fermi_velocity_1e5_m_per_s": 2.45, "resistivity_times_mean_free_path_1e-16_ohm_m2": 36.6, "lowest_plasma_frequency_eV": 0.88, "highest_plasma_frequency_eV": 3.14, "resistivity_times_mean_free_path_along_best_axis_1e-16_ohm_m2": 16.3, "resistivity_times_mean_free_path_along_worst_axis_1e-16_ohm_m2": 96.6, "spin_polarisation_of_current_percent": -16}, "structure": {"cell": {"a": 6.435, "c": 5.809}, "sites": [["Ru", "2b", 0, 0, 0], ["Br", "6g", 0.3154, 0, 0.25]], "relaxed_in": "r²SCAN+rVV10", "starting_structure": "a calculated one from the Materials Project"}, "ground_state": {"method": "r²SCAN+rVV10", "program": "dft", "energy_above_hull_meV_per_atom": 0, "magnetic_order": "ferromagnetic"}, "notes_on_the_results": {"notes": ["The plasma frequency is 0.88 eV in the ab plane and 3.14 along c, with a root mean square of 1.95.", "The resistivity times λ is 96.6 × 10⁻¹⁶ Ω m² in the ab plane and 16.3 along c, with a harmonic mean of 36.6.", "The mean plasma frequency is 1.27 eV for the majority spin and 1.49 eV for the minority spin, which add in squares. In these sums the two spins have 0.13 and 0.51 states per eV and atom, with root-mean-square velocities of 3.53 and 2.08 × 10⁵ m/s. With one relaxation time, the current's spin polarisation is 16%, in favour of the minority spin.", "Its free electrons move almost only along one direction. Such a metal often opens a gap by a Peierls distortion, which needs a larger cell or less symmetry than the relaxation allows."]}, "run_times": {"this_property": ["r²SCAN+rVV10 single point with band energies, 5 runs (8 atoms, 576 k-points, spin-polarised): from 10 s (bands at 98 k-points) to 20 s (bands at 320 k-points) on 16 vCPUs (AMD EPYC), summing to 74 s.", "BoltzTraP2, band interpolation and Boltzmann transport, 3 runs (8 atoms, 10 bands): from 4 s (40 irreducible k-points) to 4 s (216 irreducible k-points) on 4 vCPUs (Intel Xeon), summing to 12 s.", "Together these used 21 vCPU-minutes."]}}